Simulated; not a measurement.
{"material": "amorphous SiO₂/largely crystalline HfO₂ with an oxide layer of 75% Tm and 25% In", "family": "dipole layers between amorphous silica and largely crystalline hafnia", "design": {"dopant": "Tm", "codopant": "In", "share": 25}, "added_cations_1e14_per_cm2": {"In": 1.81, "Tm": 5.44}, "method": "Learned potentials made this structure. NEP89 quenched the two films, and PET-MAD relaxed them, and then, with every mass set to 25 u, melted the middle of the stack at 5000 K, held it at 3200 K for 4.5 ps, cooled it to 1400 K in 9 ps and then to 100 K, and relaxed it. r²SCAN in our DFT code at 500 eV (PAW, Γ point, dipole correction) then relaxed it for up to 12 steps, towards 0.12 eV/Å. Atoms tagged 0 stayed where the potentials put them, and those tagged 2 moved as one body. The undoped stacks' and crystalline oxides' values were calculated beforehand in our DFT code, with the same PAW files. A threshold shift is the vacuum step of a blank, which is the same stack with a layer of HfO₂, less this stack's. The learned potential is poor for open 4f shells, so it melted Lu in place of Tm, and only the DFT relaxation tells the two apart. There Tm is trivalent, with its 4f electrons held in the core, so their levels are left out of the gap.", "check_against_measurements": "This method missed its check: for six elements, differences between mean shifts were 0.32 V off, where 0.25 was allowed and predicting no change gives 0.44. That supports a large change's direction, and not its size. The other quantities are unchecked. No measured shift was compared for In. No measured shift was compared for Tm.", "limits": "There is no silicon channel, gate metal or fixed charge, and the layer was put at the interface by hand. The potentials have no explicit long-range electrostatics. PET-MAD's energies favour large dipoles more than r²SCAN's do, so it probably exaggerates differences between layers. The slab's free faces can set its gap. The melt's height is fixed by an assumed volume for each oxide, which the added thickness mostly repeats.", "note": "This is one small glass. Its step scatters from glass to glass by 0.6 to 1.2 V, depending on the layer, so only the mean of many is a prediction. A state's shares are as our DFT code divides it among the atoms, and another division would give other shares.", "caution": "Some of these results are doubtful; see the notes after them.", "zero_of_the_shifts": "The blank only adds HfO₂ to HfO₂, which should shift nothing, yet its vacuum step lies 0.26 ± 0.05 V from that of the stack with no layer, for an unknown cause. So the zero of these shifts is unsure by about that much, and those from the blank were mostly more negative than the measured ones. This layer's mean shift is negative from the blank and positive from the stack with no layer, so the calculation doesn't show which way it moves a threshold.", "threshold_shift_of_all_cells_V": {"mean": -0.171, "standard_error": 0.075, "cells": 128, "mean_from_the_stack_with_no_layer": 0.094}, "r2SCAN": {"vacuum_step_hafnia_less_silica_eV": -1.665, "slab_gap_eV": 3.917, "highest_filled_state_shares": {"O": 0.95, "Si": 0.04, "Hf": 0.0, "Tm": 0.01, "In": 0.01}, "lowest_empty_state_shares": {"O": 0.51, "Si": 0.02, "Hf": 0.22, "Tm": 0.03, "In": 0.23}, "threshold_shift_V": 0.749, "largest_force_left_eV_per_angstrom": 0.085, "dopants": {"In": {"effective_coordination_number": 4.66, "oxygen_bond_angstrom": 2.119, "share_of_its_oxygens_on_Si": 0.6, "share_of_its_oxygens_on_Hf": 0.5}, "Tm": {"effective_coordination_number": 5.07, "oxygen_bond_angstrom": 2.192, "share_of_its_oxygens_on_Si": 0.62, "share_of_its_oxygens_on_Hf": 0.33}}, "Si_O_Si_bridges": 39, "oxygens_on_one_Si": 18, "O_O_bonds": 0}, "structure_from_the_learned_potentials": {"cell_angstrom": [10.5, 10.5, 29.0], "elements": "O O O O O O O O O O Si O O Si O Si O Si Si Si O O Si O Si Si O O O O O O O O O Si Si Si Si O O O O Si Si Si Si O O O O O O Si O Si Si Si O Si Si O O O Si O O O O O O O O O Hf O O Hf O O O O Hf Hf O Hf Hf O O O O O O O Hf Hf Hf O O O Hf O O O O Hf O O O O O Hf Hf O O O O Hf O O O Hf Hf O O Hf Hf O O O Hf O Hf O O Hf Hf O Hf O Hf O O O Tm O Tm O In O O O Tm O O O Tm In O Tm Tm O O O", "tags": "11111101011001100110110011000111111010000000110010101101010001010100000021221212222211112112111112211221111222121222221121212211222221111121221111111111111111111111", "positions_angstrom": [[3.046, 10.023, 11.591], [4.516, 6.706, 13.283], [9.522, 9.787, 10.87], [1.152, 0.551, 10.084], [9.975, 5.145, 11.147], [2.374, 2.176, 16.23], [4.453, 9.65, 6.823], [0.963, 3.444, 14.085], [8.537, 1.467, 6.374], [8.606, 7.245, 10.619], [5.156, 3.355, 16.62], [7.376, 3.233, 5.062], [0.946, 4.693, 7.063], [3.238, 0.991, 12.161], [5.875, 0.102, 10.659], [6.876, 3.673, 8.985], [5.668, 2.308, 6.586], [6.033, 9.271, 11.585], [1.534, 2.092, 10.333], [7.638, 4.477, 6.102], [7.559, 4.742, 10.013], [6.965, 2.124, 9.476], [7.037, 1.801, 5.847], [3.736, 7.984, 8.882], [0.62, 2.132, 13.147], [10.346, 10.255, 9.587], [4.227, 7.091, 6.475], [0.634, 2.072, 6.655], [2.06, 8.692, 6.957], [9.83, 8.141, 12.927], [3.122, 7.205, 16.76], [4.309, 5.884, 10.639], [7.518, 9.072, 12.176], [0.58, 2.662, 11.583], [7.793, 0.441, 15.066], [10.15, 5.696, 7.087], [8.913, 8.483, 11.633], [1.544, 3.213, 7.393], [5.978, 0.838, 9.234], [6.539, 0.26, 5.47], [0.088, 8.867, 8.789], [5.784, 6.479, 8.452], [7.687, 3.846, 7.6], [4.573, 2.698, 7.712], [3.682, 5.883, 12.153], [4.855, 7.062, 9.653], [0.469, 8.68, 7.207], [9.09, 5.178, 5.962], [5.662, 8.026, 10.645], [5.279, 3.87, 8.627], [5.202, 9.372, 12.95], [10.352, 9.984, 6.431], [3.019, 2.079, 10.969], [10.095, 7.562, 14.462], [9.738, 0.863, 8.562], [8.779, 1.728, 14.958], [5.798, 6.813, 6.845], [8.924, 5.702, 10.105], [4.536, 1.378, 8.668], [9.944, 0.983, 6.961], [3.575, 8.362, 7.293], [8.198, 3.218, 14.813], [6.461, 5.6, 6.016], [9.794, 1.42, 13.676], [6.073, 9.755, 6.686], [4.443, 1.48, 13.113], [9.519, 5.755, 8.58], [6.605, 8.215, 6.534], [3.15, 3.108, 7.052], [6.627, 10.364, 8.102], [1.504, 2.949, 8.98], [10.481, 7.232, 6.69], [4.554, 1.288, 22.121], [9.756, 7.874, 19.804], [1.052, 8.009, 23.511], [1.05, 9.263, 21.928], [1.05, 10.321, 18.002], [6.301, 5.425, 22.41], [2.303, 6.818, 12.038], [1.054, 6.538, 22.123], [6.3, 4.05, 23.881], [8.048, 9.265, 21.928], [9.802, 5.426, 22.411], [4.554, 2.758, 23.512], [6.438, 6.518, 16.346], [1.276, 3.806, 19.886], [9.859, 1.063, 18.271], [9.98, 5.04, 20.226], [8.051, 6.541, 22.121], [0.416, 6.21, 14.274], [4.439, 2.617, 17.943], [1.055, 4.012, 21.931], [4.853, 7.616, 18.871], [6.248, 10.039, 20.168], [2.967, 6.529, 18.694], [1.006, 9.075, 19.771], [2.788, 1.404, 18.149], [2.804, 1.61, 23.938], [2.801, 4.051, 23.889], [9.999, 5.009, 16.742], [7.876, 3.866, 19.846], [9.797, 1.612, 23.938], [2.804, 6.862, 23.939], [6.269, 5.289, 20.267], [1.975, 1.245, 13.268], [2.019, 8.887, 16.54], [1.089, 7.695, 18.123], [6.301, 9.302, 23.886], [8.052, 1.293, 22.112], [4.552, 6.54, 22.119], [2.697, 0.022, 20.231], [9.799, 0.175, 22.411], [4.639, 3.728, 19.811], [6.3, 6.859, 23.938], [9.802, 6.861, 23.937], [4.558, 9.264, 21.926], [4.549, 4.013, 21.93], [2.801, 0.176, 22.411], [2.711, 7.983, 20.086], [9.178, 2.512, 19.383], [1.051, 1.288, 22.128], [4.354, 9.343, 19.723], [4.553, 8.009, 23.51], [9.867, 10.457, 20.185], [2.802, 9.302, 23.88], [8.052, 2.759, 23.507], [6.25, 6.223, 18.326], [0.976, 2.452, 18.36], [8.052, 4.017, 21.925], [6.306, 1.608, 23.935], [8.051, 8.01, 23.512], [9.8, 4.053, 23.882], [6.304, 0.173, 22.41], [2.837, 5.142, 20.359], [3.147, 9.014, 14.892], [10.095, 6.182, 18.53], [8.11, 9.234, 19.73], [8.405, 10.236, 17.961], [1.052, 2.761, 23.515], [6.545, 3.98, 17.197], [2.803, 5.423, 22.415], [9.797, 9.303, 23.883], [7.441, 7.928, 18.402], [6.317, 2.705, 19.967], [0.919, 5.179, 12.591], [1.385, 5.14, 18.382], [3.429, 2.976, 14.395], [0.388, 8.651, 15.404], [3.152, 8.54, 12.908], [8.685, 7.263, 15.24], [2.925, 2.596, 19.915], [5.78, 9.087, 15.738], [5.712, 0.306, 14.546], [4.453, 5.166, 18.362], [5.2, 2.101, 15.565], [4.3, 4.426, 15.714], [7.68, 8.809, 16.382], [0.715, 3.439, 16.312], [9.752, 1.782, 16.323], [4.721, 7.268, 15.356], [8.038, 5.008, 15.936], [8.179, 5.416, 18.418], [3.13, 4.467, 12.699], [3.602, 10.037, 17.838]]}, "structure_after_r2SCAN": {"cell_angstrom": [10.5, 10.5, 29.0], "elements": "O O O O O O O O O O Si O O Si O Si O Si Si Si O O Si O Si Si O O O O O O O O O Si Si Si Si O O O O Si Si Si Si O O O O O O Si O Si Si Si O Si Si O O O Si O O O O O O O O O Hf O O Hf O O O O Hf Hf O Hf Hf O O O O O O O Hf Hf Hf O O O Hf O O O O Hf O O O O O Hf Hf O O O O Hf O O O Hf Hf O O Hf Hf O O O Hf O Hf O O Hf Hf O Hf O Hf O O O Tm O Tm O In O O O Tm O O O Tm In O Tm Tm O O O", "tags": "11111101011001100110110011000111111010000000110010101101010001010100000021221212222211112112111112211221111222121222221121212211222221111121221111111111111111111111", "positions_angstrom": [[3.064, 9.963, 11.456], [4.481, 6.631, 13.166], [9.484, 9.778, 10.862], [1.123, 0.536, 10.099], [9.894, 5.139, 11.154], [2.322, 2.103, 16.135], [4.453, 9.65, 6.823], [0.945, 3.352, 14.027], [8.537, 1.467, 6.374], [8.56, 7.256, 10.565], [5.116, 3.269, 16.542], [7.376, 3.233, 5.062], [0.946, 4.693, 7.063], [3.217, 0.914, 12.074], [5.885, 0.065, 10.644], [6.876, 3.673, 8.985], [5.668, 2.308, 6.586], [6.011, 9.223, 11.556], [1.52, 2.076, 10.313], [7.638, 4.477, 6.102], [7.527, 4.756, 10.006], [6.964, 2.123, 9.481], [7.037, 1.801, 5.847], [3.736, 7.984, 8.882], [0.592, 2.048, 13.084], [10.32, 10.247, 9.588], [4.227, 7.091, 6.475], [0.634, 2.072, 6.655], [2.06, 8.692, 6.957], [9.808, 8.065, 12.869], [3.043, 7.14, 16.644], [4.274, 5.819, 10.552], [7.486, 9.034, 12.182], [0.564, 2.665, 11.549], [7.759, 0.352, 14.984], [10.15, 5.696, 7.087], [8.876, 8.464, 11.603], [1.544, 3.213, 7.393], [5.978, 0.838, 9.234], [6.539, 0.26, 5.47], [0.088, 8.867, 8.789], [5.784, 6.479, 8.452], [7.687, 3.846, 7.6], [4.573, 2.698, 7.712], [3.644, 5.801, 12.056], [4.836, 7.035, 9.632], [0.469, 8.68, 7.207], [9.09, 5.178, 5.962], [5.658, 7.964, 10.639], [5.279, 3.87, 8.627], [5.138, 9.287, 12.898], [10.352, 9.984, 6.431], [3.009, 2.045, 10.925], [10.06, 7.476, 14.398], [9.738, 0.863, 8.562], [8.729, 1.65, 14.855], [5.798, 6.813, 6.845], [8.884, 5.712, 10.083], [4.536, 1.378, 8.668], [9.944, 0.983, 6.961], [3.575, 8.362, 7.293], [8.105, 3.117, 14.673], [6.461, 5.6, 6.016], [9.763, 1.335, 13.595], [6.073, 9.755, 6.686], [4.404, 1.404, 13.044], [9.519, 5.755, 8.58], [6.605, 8.215, 6.534], [3.15, 3.108, 7.052], [6.627, 10.364, 8.102], [1.504, 2.949, 8.98], [10.481, 7.232, 6.69], [4.457, 1.227, 21.978], [9.654, 7.827, 19.653], [0.955, 7.948, 23.368], [0.952, 9.202, 21.785], [0.958, 10.256, 17.882], [6.204, 5.363, 22.268], [2.263, 6.727, 11.93], [0.957, 6.476, 21.98], [6.203, 3.988, 23.738], [7.951, 9.204, 21.785], [9.704, 5.365, 22.268], [4.457, 2.696, 23.37], [6.364, 6.442, 16.229], [1.176, 3.745, 19.747], [9.778, 1.003, 18.156], [9.904, 5.003, 20.087], [7.954, 6.479, 21.978], [0.472, 6.176, 14.237], [4.383, 2.529, 17.849], [0.958, 3.95, 21.788], [4.761, 7.546, 18.76], [6.151, 9.982, 20.042], [2.883, 6.461, 18.568], [0.908, 9.01, 19.638], [2.715, 1.337, 18.049], [2.706, 1.549, 23.795], [2.704, 3.99, 23.746], [9.891, 4.902, 16.628], [7.783, 3.805, 19.694], [9.7, 1.55, 23.795], [2.706, 6.8, 23.796], [6.176, 5.226, 20.129], [1.932, 1.138, 13.161], [1.946, 8.819, 16.429], [1.012, 7.624, 18.01], [6.204, 9.24, 23.743], [7.955, 1.232, 21.969], [4.455, 6.478, 21.976], [2.61, -0.031, 20.09], [9.702, 0.114, 22.269], [4.554, 3.664, 19.683], [6.203, 6.797, 23.795], [9.704, 6.8, 23.794], [4.461, 9.203, 21.783], [4.452, 3.951, 21.787], [2.704, 0.114, 22.268], [2.62, 7.931, 19.956], [9.121, 2.473, 19.275], [0.954, 1.226, 21.985], [4.263, 9.276, 19.583], [4.456, 7.948, 23.368], [9.778, 10.408, 20.058], [2.705, 9.241, 23.737], [7.955, 2.698, 23.364], [6.165, 6.172, 18.2], [0.9, 2.37, 18.249], [7.955, 3.956, 21.782], [6.209, 1.547, 23.792], [7.954, 7.948, 23.369], [9.703, 3.991, 23.739], [6.207, 0.111, 22.267], [2.732, 5.088, 20.223], [3.034, 8.909, 14.763], [10.006, 6.123, 18.389], [8.013, 9.19, 19.588], [8.325, 10.184, 17.832], [0.955, 2.7, 23.372], [6.509, 3.878, 17.131], [2.706, 5.362, 22.272], [9.7, 9.241, 23.74], [7.339, 7.883, 18.281], [6.235, 2.646, 19.861], [0.893, 5.093, 12.534], [1.299, 5.06, 18.226], [3.402, 2.911, 14.305], [0.247, 8.606, 15.371], [3.096, 8.469, 12.769], [8.638, 7.114, 15.124], [2.834, 2.548, 19.793], [5.733, 9.011, 15.652], [5.668, 0.234, 14.47], [4.37, 5.095, 18.235], [5.164, 2.028, 15.483], [4.282, 4.35, 15.628], [7.653, 8.731, 16.256], [0.673, 3.384, 16.221], [9.684, 1.742, 16.222], [4.647, 7.206, 15.236], [7.948, 4.926, 15.793], [8.093, 5.39, 18.297], [3.102, 4.391, 12.617], [3.512, 9.957, 17.704]]}, "notes_on_the_results": {"known_limit": "Where our DFT code holds a lanthanide's 4f shell in the core, it uses pslibrary's PAW files with an added f projector. That projector was set by agreement with VASP, so a repeat in VASP isn't wholly independent. "}, "run_times": ["melt and quench of 2 cells with the learned potential PET-MAD, 64 runs (164 atoms): 2,062 to 6,628 s each on 4 vCPUs (AMD EPYC, Intel Xeon).", "r²SCAN relaxation in our DFT code, 128 runs (164 atoms): 166 to 1,168 s each on 16 vCPUs (AMD EPYC, Intel Xeon).", "HSE06 single point in our DFT code, 4 runs (164 atoms): 522 to 1,091 s each on 16 vCPUs (AMD EPYC, Intel Xeon)."]}